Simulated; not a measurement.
{"formula": "CuGeO3", "space_group": "R-3", "property": "electric field gradients and quadrupole couplings", "method": {"name": "r²SCAN", "program": "dft", "known_error": "In our tests on 74 crystals, none a known magnet or with a U, 83 quadrupole couplings lay typically 10% from the measured ones, but small ones can be far off, and in four salts with nearly degenerate d orbitals Fe's Mössbauer splittings were mostly 1.6 to 3 times too large."}, "notes": ["The gradients are for atoms at rest. Vzz is the tensor's principal value of largest size. A coupling is the size of eQVzz/h, for the isotope's tabulated quadrupole moment Q (Stone, IAEA, INDC(NDS)-0833, 2021). A site's number counts its element's sites in the structure's order.", "The gradients are those of the magnetic state, whose order, uneven filling of the orbitals or slight distortion can give a site a gradient or an asymmetry that the structure's symmetry forbids. Where it makes a site's atoms differ, the largest is given. An NQR line leaves out the hyperfine field of that order, which would split it.", "The remaining notes are on the crystal's structure and ground state.", "r²SCAN can choose the wrong magnetic order, or give one to a crystal that really has none."], "caution": "Some of these results are doubtful; see the notes after them.", "values": {"sites": {"Cu": {"Vzz_1e21_V_per_m2": -7.15, "asymmetry": 0.05, "Vzz_axis": "at 81° to its shortest bond (to O)", "isotope": "63Cu", "quadrupole_coupling_size_MHz": 38.0, "highest_NQR_line_MHz": 19.0}, "Ge": {"Vzz_1e21_V_per_m2": 2.66, "asymmetry": 0.97, "isotope": "73Ge", "quadrupole_coupling_size_MHz": 12.6, "highest_NQR_line_MHz": 1.93}, "O1": {"Vzz_1e21_V_per_m2": -10.9, "asymmetry": 0.41, "isotope": "17O", "quadrupole_coupling_size_MHz": 6.72, "highest_NQR_line_MHz": 1.95}, "O2": {"Vzz_1e21_V_per_m2": -9.7, "asymmetry": 0.78, "isotope": "17O", "quadrupole_coupling_size_MHz": 6.01, "highest_NQR_line_MHz": 1.65}, "O3": {"Vzz_1e21_V_per_m2": 11.5, "asymmetry": 0.8, "isotope": "17O", "quadrupole_coupling_size_MHz": 7.1, "highest_NQR_line_MHz": 1.94}}}, "structure": {"cell": {"a": 14.899, "c": 7.979}, "sites": [["Cu", "18f", 0.0097, 0.4101, 0.4478], ["Ge", "18f", 0.0411, 0.8207, 0.5358], ["O", "18f", 0.0104, 0.7073, 0.4228], ["O", "18f", 0.0472, 0.5475, 0.3737], ["O", "18f", 0.0733, 0.1826, 0.4002]], "relaxed_in": "r²SCAN", "starting_structure": "a calculated one from the Materials Cloud three-dimensional crystals database, as copied in the data set Massive Atomic Diversity"}, "ground_state": {"method": "r²SCAN", "program": "dft", "energy_above_hull_meV_per_atom": 53, "magnetic_order": "antiferromagnetic"}, "notes_on_the_results": {"notes": ["By Löwdin's projections, Cu's d orbitals hold 9.27 electrons, and dxy + dx²−y² − (dxz + dyz)/2 − dz² is −0.59, with z along the axis of Vzz. These counts move charge from anions to cations, so they compare only between sites with like neighbours, and to about 0.03 electron. A positive imbalance makes Vzz more positive, but uneven p orbitals, which aren't counted, often outweigh it.", "Where the asymmetry is near 1, Vzz's sign and axis say little.", "The remaining notes are on the crystal's structure and ground state.", "Another structure of this formula, a measured one (COD 1539510) in space group Pmma, lies 17 meV per atom below the crystal.", "Without a U, the gap in r²SCAN of a compound with moments on an open d shell can be several times too narrow."]}, "run_times": {"this_property": ["r²SCAN single point with electric field gradients (60 atoms, 54 k-points, spin-polarised): 97 s on 16 vCPUs (AMD EPYC).", "r²SCAN single point (60 atoms, 54 k-points, spin-polarised): 2.6 min on 16 vCPUs (AMD EPYC).", "Together these used 68 vCPU-minutes."]}}